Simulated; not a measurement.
{"formula": "Ba3PtP", "space_group": "P2_1/c", "property": "band gap", "method": {"name": "HSE06, without phonons or spin–orbit coupling", "program": "dft", "known_error": "In our tests HSE06 closed several narrow gaps, of up to 0.3 eV, and an optical one of 0.75 eV. A zero can also be false where the real crystal has a lower symmetry."}, "caution": "The crystal's structure or ground state is in some doubt; see the notes after the results.", "values": {"band_gap_eV": 0.0}, "structure": {"cell": {"a": 9.388, "b": 8.358, "c": 8.858, "beta": 99.11}, "sites": [["Ba", "4e", 0.0696, 0.0074, 0.2119], ["Ba", "4e", 0.2905, 0.1279, 0.5938], ["Ba", "4e", 0.3707, 0.7017, 0.4849], ["Pt", "4e", 0.0553, 0.679, 0.0155], ["P", "4e", 0.4188, 0.0569, 0.2697]], "relaxed_in": "r²SCAN+rVV10", "starting_structure": "a calculated one from the Alexandria database"}, "ground_state": {"method": "r²SCAN+rVV10", "program": "dft", "energy_above_hull_meV_per_atom": 38, "band_gap_eV": 0.0, "band_gap_with_spin_orbit_eV": 0.0, "magnetic_order": "ferromagnetic", "kind_of_order_is_decided_in_this_method": false}, "notes_on_the_results": {"notes": ["Neither spin has a gap at the Fermi level in HSE06.", "The remaining notes are on the crystal's structure and ground state.", "The magnetic order is undecided, since a rougher run with opposed spins, which are slight within the atomic spheres, ended near or below parallel spins and wasn't followed up. DFT often gives a metal weak moments that the real one lacks, so this one's may not be real."]}, "run_times": {"this_property": ["HSE06 single point with band energies (20 atoms, 3×3×3 k-mesh, bands at 12 k-points, spin-polarised): 58 s on 32 vCPUs (AMD EPYC)."]}}